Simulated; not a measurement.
{"formula": "FeInCrF6", "space_group": "C2", "property": "refractive index and optical absorption", "method": {"name": "r²SCAN+U by independent particles, moved to HSE06's gap, without excitons, local fields, phonons or spin–orbit coupling", "program": "dft", "known_error": "We have no test on magnets, and in our tests on 54 other crystals with direct gaps over 1.2 eV, it missed the refractive index measured below the gap by 3% on average."}, "notes": ["In a magnet one shift for all transitions is crude, and those within an ion's own shell, which colour many such crystals, are missing.", "Spin–orbit coupling, which is left out, may change the gap and this spectrum.", "The onsets share the error of HSE06's gap. In our tests on 44 magnetic insulators of 3d metals, HSE06 missed the measured gap, mostly an edge of absorption, by 0.7 eV on average, and was usually too wide.", "Coordinates of k are in the reciprocal axes of the conventional cell.", "The remaining notes are on the crystal's structure and ground state.", "The crystal's structure is within 0.1 Å of space group P312.", "In our tests on five chlorides and bromides, the gap in r²SCAN with a U was up to 1.5 eV too narrow. We have tested no fluoride, whose gap may be several eV too narrow.", "r²SCAN+U can choose the wrong magnetic order, or give one to a crystal that really has none.", "With a U, an order of the d orbitals can distort a crystal far more than it really does."], "caution": "The crystal's structure or ground state is in some doubt; see the notes after the results.", "values": {"refractive_index_at_long_wavelengths": 1.65, "electronic_permittivity": 2.72, "refractive_index_at_589_nm": 1.69, "refractive_index_at_589_nm_by_polarisation": {"along c": 1.68, "along a": 1.69, "along b": 1.7}, "birefringence_at_long_wavelengths": 0.016, "birefringence_at_589_nm": 0.019, "abbe_number": 22, "onset_of_direct_absorption_at_1_per_μm_eV": 3.94, "onset_above_band_gap_eV": 0.75, "onset_of_direct_absorption_at_10_per_μm_eV": 4.1, "direct_absorption_at_589_nm_per_μm": 0, "efficiency_of_an_ideal_solar_cell_0.5_μm_thick_by_direct_absorption_percent": 0.0}, "structure": {"cell": {"a": 5.353, "b": 9.336, "c": 5.893, "beta": 90.18}, "sites": [["Fe", "2a", 0, 0, 0], ["In", "2b", 0, 0.6639, 0.5], ["Cr", "2a", 0, 0.3327, 0], ["F", "4c", 0.1257, 0.1765, 0.8201], ["F", "4c", 0.1631, 0.4732, 0.8163], ["F", "4c", 0.1975, 0.8448, 0.8243]], "relaxed_in": "r²SCAN+U (U = 2.5 eV on Fe and 1 eV on Cr)", "starting_structure": "a calculated one from the Alexandria database"}, "ground_state": {"method": "r²SCAN+U", "program": "dft", "energy_above_hull_meV_per_atom": 43, "magnetic_order": "ferromagnetic", "kind_of_order_is_decided_in_this_method": false}, "notes_on_the_results": {"notes": ["Every transition is moved up by 0.81 eV, which makes the least direct gap 3.93 eV, as in HSE06. The band gap in HSE06 is 3.18 eV, and without a phonon or the flip of a spin nothing is absorbed between the two.", "The transition across r²SCAN+U's least direct gap, at a point near k = (0.66, 0, 0.34), is weak: its Kane energy 2|p|²/m is 0.33 eV, as a mean over polarisations. The first transition at that point whose mean Kane energy is 1 eV or more lies 1.22 eV higher.", "The polarisations' onsets lie close together: their spread, from where one reaches 1 per μm to where all do, is 0.08 eV.", "Up to 11 eV, the mean ε₂, smoothed, has 6 peaks, of which the lowest in energy and the most prominent are 0.99 at 4.2 eV, 3.0 at 5.9 eV, 2.3 at 7.1 eV and 2.4 at 8.9 eV.", "Sunlight (AM1.5G) offers 1.1 mA/cm² above the band gap of 3.18 eV, of which a film 500 nm thick on a mirror, with no reflection at its front, absorbs 0.0 by direct transitions. With only the radiative loss of a perfect absorber with that gap, a film's efficiency would be 0.0%.", "The remaining notes are on the crystal's structure and ground state.", "The crystal's relaxation began in space group P312 with 9 atoms in the primitive cell, and didn't keep that symmetry.", "The magnetic order is undecided, since the lowest states are too close to rank with confidence.", "The gap depends on the order: in r²SCAN+U and on the same k-points, another state, with opposed spins and no net moment, has a gap that is 0.15 eV wider."]}, "run_times": {"this_property": ["HSE06 single point with band energies (9 atoms, 48 k-points, bands at 4 k-points, spin-polarised): 49 s on 16 vCPUs (AMD EPYC).", "r²SCAN+U single point with independent-particle optics, 2 runs (9 atoms, 320 k-points, spin-polarised): 51 s (1 k-point for the optics, 26 empty bands) and 5.0 min (41 empty bands) on 16 vCPUs (AMD EPYC).", "Together these used 1.8 vCPU-hours."]}}